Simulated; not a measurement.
{"formula": "Sc4InSiN2", "space_group": "P-6m2", "property": "optical response and colour of a metal", "method": {"name": "r²SCAN", "program": "dft", "known_error": "In our tests on 21 metals, its reflectance near 633 nm missed the measured one by 4 percentage points in the median, but by 19 to 28 in copper, TiN and AuAl₂, and in an earlier test by 38 in VN."}, "notes": ["The spectrum is that of independent particles, without local fields or spin–orbit coupling. The free electrons' damping isn't calculated, but taken as 0.1 eV. The transitions between bands are smeared by 0.1 eV, and their lifetimes, which would smooth peaks and dips, are left out.", "The lowest plasmon is taken as the first energy at which ε₁ rises through zero with an ε₂ under 2, or under 5 if that zero is sharp. The strongest peak of energy loss can lie far higher. Over 8 eV ε₁ often grazes zero, so the plasmon can be many eV wide, and another zero could have counted. Its energy hasn't been tested against measurement."], "structure": {"cell": {"a": 3.242, "c": 14.124}, "sites": [["Sc", "2g", 0, 0, 0.3502], ["Sc", "2h", "1/3", "2/3", 0.1782], ["In", "1a", 0, 0, 0], ["Si", "1d", "1/3", "2/3", 0.5], ["N", "2i", "2/3", "1/3", 0.262]], "relaxed_in": "r²SCAN", "starting_structure": "a calculated one from the Open Quantum Materials Database"}, "values": {"unscreened_plasma_energy_of_free_electrons_eV": 3.93, "least_unscreened_plasma_energy_over_polarisations_eV": 1.21, "polarisation_of_plasmon_and_onset": "across c", "lowest_plasmon_eV": 13.37, "interband_onset_eV": null, "reflectance_percent": {"450 nm": 45, "550 nm": 52, "633 nm": 53, "650 nm": 54}, "permittivity_at_633_nm": {"ε1": -1.4, "ε2": 12}, "interband_ε2": {"0.5 eV": 25, "0.75 eV": 17, "1 eV": 26, "1.25 eV": 40, "1.5 eV": 20, "2 eV": 12, "3 eV": 11, "5 eV": 8.2}, "plasmonic_quality_−ε1/ε2_at_633_nm": 0.12, "colour_CIELAB": {"L*": 77, "a*": 0, "b*": 7, "C*": 7}, "sunlight_absorbed_by_an_opaque_piece_percent": 45, "daylight_through_a_10_nm_film_percent": 32, "width_of_hyperbolic_range_eV": 0.31, "absorption_of_a_small_sphere_in_water_um2_per_um3": {"400 to 700 nm": 21, "700 to 1350 nm": 4.9}, "mean_interband_ε2_from_800_to_2500_nm": 25}, "ground_state": {"method": "r²SCAN", "program": "dft", "energy_above_hull_meV_per_atom": 108, "magnetic_order": "none"}, "notes_on_the_results": {"notes": ["A reflectance is a flat surface's at normal incidence, and the colour is that of its mirror reflection in daylight. They and ε are means over polarisations. The film is free-standing, and the sunlight is AM1.5G. The sphere is far smaller than the wavelength, and a value for a range is a mean over photon energy.", "The crystal is so anisotropic that the film is calculated from the whole tensor of ε, and not from its mean. The film's value is the daylight that passes through flat grains which are much wider than the wavelength, averaged over all their orientations, for unpolarised light that falls face on. A single crystal 10 nm thick would pass 30 to 36%, depending on its orientation. A film whose grains are far smaller than its thickness would pass 33%, by Bruggeman's effective medium. We haven't tested either model of the grains against a measured film, and grains of a size between them can give a value outside both.", "The free electrons' plasma energy is 3.93 eV (4.7 across c and 1.2 along c). The plasmon is given for light polarised across c, where the crystal conducts best. That polarisation's ε₁ first rises through zero at 0.83 eV, but with an ε₂ of 19 that is too damped to count as a plasmon. The lowest zero that is sharp, or has little loss, is the plasmon at 13.37 eV.", "Up to 8 eV, the mean ε₂ of the transitions between bands has a local peak of 40 at 1.2 eV. For light polarised across c, the ε₂ of the transitions between bands is already over 1 at 0.3 eV, the lowest energy that is looked at, so no onset is given. A clear window, in which it stays under 1 just above the plasmon, is looked for only where the plasmon lies under 5 eV.", "At 633 nm, by axis, ε is −8.1 + 14i across c and 12 + 8.3i along c. Depending on the polarisation, it reflects 62% across c and 36% along c, a contrast of 26 points.", "The absorption of a small sphere of it in water has no strong, clear peak between 0.5 and 5 eV, but rises to 50 μm² per μm³ by 5 eV. The sphere's plasmon needs ε₁ near −3.5 and a small ε₂.", "From 0.31 eV to 0.62 eV the crystal is hyperbolic: ε₁ is negative for one polarisation and positive for another, and in both larger in size than ε₂. The loss matters least at 0.39 eV, where ε is −107 + 73i across c and 23 + 15i along c. Its lower end is set by the positive ε₁, and just beyond it ε is 16 + 17i along c. Its upper end is set by the positive ε₁, and just beyond it ε is 24 + 24i along c."]}, "run_times": {"this_property": ["r²SCAN single point with independent-particle optics (8 atoms, 507 k-points, 96 bands, k·p interpolation between the k-points): 49 s on 4 vCPUs (AMD EPYC)."]}}